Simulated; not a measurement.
{"title": "Hydrogen abstraction by a radical, on α-cristobalite SiO₂(101) with 4.9 single silanols per nm²: first GaMe₃ binds at O–H and loses Me as CH₄; and in this step the radical H takes a hydrogen from the grafted group's Me", "sort": "hydrogen abstraction by a radical", "process": "Steps of this sort occur in a plasma's half-cycle of atomic layer deposition. These molecules and this surface are one of many combinations that were calculated for comparison, and need not be a working process.", "equation": "O–GaMe₂* + H → O–GaMe(CH₂)* + H₂", "notation": "A star marks what is bound to the surface. The atoms before a grafted atom count the surface's hydrogens that its ligands have taken, and it may be bonded to more. Me is methyl.", "surface": "α-cristobalite SiO₂(101) with 4.9 single silanols per nm², carrying the product of O–H* + GaMe₃ → O–GaMe₂* + CH₄. Its Ga atom is bonded to one O and one OH of the face's own", "molecules": ["GaMe₃, trimethylgallium (TMGa)", "H, hydrogen atom"], "series": [{"series": "on several surfaces: first GaMe₃ binds at X–H and loses Me as CH₄; and in this step the radical H takes a hydrogen from the grafted group's Me", "what_changes": "the surface", "here": "α-cristobalite SiO₂(101) with 4.9 single silanols per nm²"}, {"series": "on α-cristobalite SiO₂(101) with 4.9 single silanols per nm²: first MMe₃ binds at O–H and loses Me as CH₄; and in this step the radical H takes a hydrogen from the grafted group's Me", "what_changes": "the central atom M", "here": "Ga"}, {"series": "on α-cristobalite SiO₂(101) with 4.9 single silanols per nm²: first GaL₃ binds at O–H and loses L as HL; and in this step the radical H takes a hydrogen from the grafted group's L", "what_changes": "the ligand L", "here": "Me"}, {"series": "on α-cristobalite SiO₂(101) with 4.9 single silanols per nm²: first GaMe₃ binds at O–H and loses Me as CH₄; and in this step the radical R takes a hydrogen from the grafted group's Me", "what_changes": "the radical R", "here": "H"}], "method": {"slab": "The slab was cut from the bulk crystal, with two sheets of tetrahedra. Its lowest layers are held at the bulk's places, and their cut bonds are capped with H. Its top was annealed with the learned potential PET-MAD-S 1.6, and r²SCAN+rVV10 then chose among several forms. The cell has r²SCAN+rVV10's own lattice constants. For this record DFT relaxed all but the 40 held atoms of the slab's 120 (GaSi₃₂C₂H₂₁O₆₄), in a periodic cell of 12.86 by 12.86 Å at 99° (1.63 nm²) that is 25 Å high. Any DFT that went into making the slab beforehand, as for its lattice constants, was done in our DFT code, another plane-wave PAW code.", "dft": "Plane-wave PAW DFT in VASP 6.6.1, with a cutoff of 500 eV, the Γ point alone, Gaussian smearing of 0.01 eV and a dipole correction. Each gas is one molecule in a box, at the same cutoff. The PAW datasets are VASP's C_GW_new, Ga_d, H_GW, O_GW_new and Si, whose projectors are applied in real space on slabs. Structures were converged on r²SCAN+rVV10's own forces, to 0.03 eV/Å unless a doubt says otherwise, by our optimiser, in which a learned potential only chooses the next point. Each energy is then a single point from a fresh start, with its total moment held at a whole number. Where a closed shell on a slab had orbitals that polarise easily, or a narrow gap, a start with opposed moments was tried too, and a triplet if that won, if the gap was narrow or, in r²SCAN+rVV10, if one atom had filled and empty levels close together. A molecule with a small gap was tried at other total moments. Other methods began from r²SCAN+rVV10's moments, and on a slab kept an open shell's total. The lowest state is given, and that search can miss a lower one. The values in HSE06-D3(BJ), rev-vdW-DF2 and RPBE are such single points on r²SCAN+rVV10's structures, and not those methods' own minima or saddles. RPBE has no dispersion term, so can put a state that dispersion binds, as it does a large adsorbed molecule, far too high. Short launches in RPBE start each run, seed its spins, and print the charges of r²SCAN+rVV10's orbitals, which they then hold still. Their energies and forces, of which VASP can warn, aren't used.", "search": "The radical was set down by rule at the 2 most open sites, and the path was sought in DFT from there, with no wider search. Each saddle has a negative curvature in DFT, and was followed down on both sides. Another path, or another reaction altogether, may exist.", "zero_point_terms": "They are harmonic, from the vibrations of 6 atoms at and around the reacting bonds, with all the others held. Each is for r²SCAN+rVV10's own states, and needn't suit a method whose value is between others. DFT's are from central differences of 0.03 Å, which soften the turning of an X–H, so that a free H₂'s or HF's reads up to about 200i cm⁻¹. "}, "known_errors": ["This sort of step hasn't been checked against measurements. Where 17 of our saddles' energies from the gas were set against experiments, mostly for small molecules on silicon and metals, r²SCAN+rVV10 was off by 0.38 eV on average (70% of their mean size), and too low in 16. On the same structures the error was 0.30 eV (55%) in rev-vdW-DF2, 0.28 eV (51%) in RPBE. These checks, and any counts of repeated searches, are from calculations in our DFT code, another code. On our DFT code's structures for 81 cases, VASP's barriers and energies differed from that code's by a mean 0.016 eV in r²SCAN+rVV10 (1.4% of their mean size), by 0.009 eV or less in HSE06-D3(BJ) and RPBE (under 1%), and by 0.031 eV in rev-vdW-DF2 (3%). In the 38 quickest of 64 cases that were repeated whole, r²SCAN+rVV10's values differed by a median 0.013 eV (1%). But three of those searches ended with another path or site, and had values up to fourfold, or 1.5 eV, apart.", "In our DFT code, a finer k-mesh moved barriers and reaction energies by under 0.01 eV on average (under 1%), and by 0.17 eV at most.", "Energies are electronic ones, extrapolated to no smearing, with no zero-point, thermal or entropy terms and no spin–orbit coupling. They hold for this slab and coverage, and the slab's size wasn't varied for this case."], "reacting_bonds": {"site_and_mechanism": "from a CH₃ bonded to one Ga", "bonds_to_form": ["H121–H114"], "bonds_to_break": ["C113–H114"]}, "outcome": "One saddle was found on the path.", "values": [{"quantity": "barrier", "definition": "The energy of the saddle less that of the path's start.", "eV": {"r²SCAN+rVV10": 0.22, "HSE06-D3(BJ)": 0.35, "rev-vdW-DF2": 0.16, "RPBE": 0.24}, "agreement": "The slab's 3 methods with dispersion span 0.19 eV, or 86% of r²SCAN+rVV10's value.", "zero_point_term_to_add_eV": {"r²SCAN+rVV10": -0.06}}, {"quantity": "saddle's energy from the gas", "definition": "The energy of the saddle less that of the reactants apart. It's negative where the saddle lies below the gas's level.", "eV": {"r²SCAN+rVV10": 0.2, "HSE06-D3(BJ)": 0.35, "rev-vdW-DF2": 0.14, "RPBE": 0.28}, "agreement": "The slab's 3 methods with dispersion agree on the sign, and span 0.21 eV, or 105% of r²SCAN+rVV10's value. RPBE, without dispersion, has the same sign as r²SCAN+rVV10.", "zero_point_term_to_add_eV": {"r²SCAN+rVV10": -0.06}}, {"quantity": "reverse barrier", "definition": "The energy of the saddle less that of intermediate 1.", "eV": {"r²SCAN+rVV10": 0.43, "HSE06-D3(BJ)": 0.41, "rev-vdW-DF2": 0.37, "RPBE": 0.37}, "agreement": "The slab's 3 methods with dispersion span 0.06 eV, or 14% of r²SCAN+rVV10's value.", "zero_point_term_to_add_eV": {"r²SCAN+rVV10": -0.01}}, {"quantity": "largest rise", "definition": "Each method's own largest rise from one state to a later one, between the reactants and the products, among the states that it calculated. In r²SCAN+rVV10 it's from the path's start to the saddle.", "eV": {"r²SCAN+rVV10": 0.22, "HSE06-D3(BJ)": 0.35, "rev-vdW-DF2": 0.16, "RPBE": 0.28}, "agreement": "The slab's 3 methods with dispersion span 0.19 eV, or 86% of r²SCAN+rVV10's value.", "zero_point_term_to_add_eV": {"r²SCAN+rVV10": -0.06}}, {"quantity": "adsorption energy", "definition": "The energy of the path's start less that of the reactants apart. It's negative where the gas binds, before it reacts. That state is only where the aimed path led, and no other place was searched.", "eV": {"r²SCAN+rVV10": -0.02, "HSE06-D3(BJ)": 0.0, "rev-vdW-DF2": -0.02, "RPBE": 0.04}, "agreement": "The slab's 3 methods with dispersion span 0.02 eV.", "zero_point_term_to_add_eV": {"r²SCAN+rVV10": 0.01}}, {"quantity": "reaction energy", "definition": "The energy of the products apart less that of the reactants apart. It's negative where the step releases energy. The surface after was relaxed from this path's end, and may not be in its lowest form.", "eV": {"r²SCAN+rVV10": -0.15, "HSE06-D3(BJ)": 0.03, "rev-vdW-DF2": -0.16, "RPBE": -0.14}, "agreement": "The slab's 3 methods with dispersion lie on both sides of zero, and span 0.19 eV, or 127% of r²SCAN+rVV10's value. RPBE, without dispersion, has the same sign as r²SCAN+rVV10.", "zero_point_term_to_add_eV": {"r²SCAN+rVV10": -0.09}}, {"quantity": "reaction energy before anything leaves", "definition": "The energy of the path's end less that of the reactants apart.", "eV": {"r²SCAN+rVV10": -0.23, "HSE06-D3(BJ)": -0.05, "rev-vdW-DF2": -0.23, "RPBE": -0.1}, "agreement": "The slab's 3 methods with dispersion agree on the sign, and span 0.18 eV, or 78% of r²SCAN+rVV10's value. RPBE, without dispersion, has the same sign as r²SCAN+rVV10.", "zero_point_term_to_add_eV": {"r²SCAN+rVV10": -0.04}}, {"quantity": "desorption energy of what leaves", "definition": "The energy of the products apart less that of the path's end. It includes the surface's relaxation afterwards, and no barrier to it was searched for.", "eV": {"r²SCAN+rVV10": 0.07, "HSE06-D3(BJ)": 0.08, "rev-vdW-DF2": 0.07, "RPBE": -0.04}, "agreement": "The slab's 3 methods with dispersion agree on the sign, and span 0.01 eV. RPBE, without dispersion, has the opposite sign to r²SCAN+rVV10.", "zero_point_term_to_add_eV": {"r²SCAN+rVV10": -0.05}}], "rate_constants": {"about": "log₁₀ of rates in s⁻¹ over one saddle at one site, by harmonic transition-state theory. Each takes its method's energies, and r²SCAN+rVV10's quantum vibrations of the atoms that the zero-point terms cover, with those under 50 cm⁻¹ raised to that. The spread is that of the methods with dispersion. It isn't the whole error, since tunnelling, other paths, anharmonic motion and the other atoms' entropy are left out. None is given where a barrier is too low for the theory, or from a molecule that the method binds by under 3kT. They haven't been checked against measurements, and aren't rates of growth or etching.", "tables": [{"of": "From the gas over the saddle. It's for a free site and an ideal gas at 1 Torr, and holds while adsorbed molecules mostly desorb again. None is given where they would mostly fill the site.", "rates": [{"celsius": 100, "log10_per_second": {"r²SCAN+rVV10": 3.5, "HSE06-D3(BJ)": 1.4, "rev-vdW-DF2": 4.4, "RPBE": 2.5}, "spread_in_decades": 3.0}, {"celsius": 200, "log10_per_second": {"r²SCAN+rVV10": 3.9, "HSE06-D3(BJ)": 2.2, "rev-vdW-DF2": 4.5, "RPBE": 3.0}, "spread_in_decades": 2.3}, {"celsius": 300, "log10_per_second": {"r²SCAN+rVV10": 4.1, "HSE06-D3(BJ)": 2.8, "rev-vdW-DF2": 4.7, "RPBE": 3.4}, "spread_in_decades": 1.9}, {"celsius": 400, "log10_per_second": {"r²SCAN+rVV10": 4.3, "HSE06-D3(BJ)": 3.1, "rev-vdW-DF2": 4.8, "RPBE": 3.7}, "spread_in_decades": 1.7}]}]}, "notes": ["Where two minima follow each other on the path, the saddle between them wasn't located. They can differ in conformation or in bonding.", "A separate search over sites and conformers found no product of this equation alone that lies more than 0.05 eV below this path's.", "HSE06-D3(BJ)'s exact exchange is on VASP's coarser grid (PRECFOCK = Fast). "], "states": {"about": "All of these are r²SCAN+rVV10's, unless a key names another method. An atom's number is its place in the cell, and a bonded neighbour is any atom within about 1.3 times the sum of the covalent radii, which at a saddle can be a mere contact. Energies count from the surface before the step, with any arriving gas far away. An imaginary wavenumber is from DFT's curvature along a direction that the optimiser's model gave, so its size is roughly a lower limit. Stiff vibrations are the harmonic ones above 1300 cm⁻¹, of the atoms around the reacting bonds alone. An atom's moment is that within its Voronoi cell. A slab's gap and edges are those of the whole thin slab at its k-points, surface states and underside included, so they aren't the material's own. Where a molecule has no bound empty level, its LUMO is a state of its box. The dipole is the whole cell's, and is positive where its positive end is on top. Bader's charges are from VASP's smooth valence density, in basins that critic2 found, and in tests lay up to 0.23 e from those of our DFT code (about 6% of Si's, and 10% of H's). ", "in_order": [{"state": "the surface before the step", "is": "a minimum", "lengths_Å": {"C113–H114": 1.09}, "stiff_vibrations_per_cm": [1439, 1442, 3028, 3107, 3129], "bonded_neighbours_Å": {"C113": "H116 1.09, H115 1.09, H114 1.09, Ga112 1.95", "H114": "C113 1.09"}, "bader_charges_e": {"C113": -0.39, "H114": -0.01}, "gap_eV": {"r²SCAN+rVV10": 5.27, "HSE06-D3(BJ)": 6.05}, "band_edges_from_the_vacuum_eV": {"r²SCAN+rVV10": {"highest_filled": -6.75, "lowest_empty": -1.49}, "HSE06-D3(BJ)": {"highest_filled": -7.37, "lowest_empty": -1.32}}, "dipole_e_Å": 0.03}, {"state": "the arriving gas", "is": "an atom of H", "bonded_neighbours_Å": {"H121": "none"}, "bader_charges_e": {"H121": 0.0}, "moments_muB": {"molecule": 1.0, "H121": 1.0}}, {"state": "the path's start", "is": "a minimum", "energy_eV": -0.02, "lengths_Å": {"H121–H114": 2.06, "C113–H114": 1.1}, "stiff_vibrations_per_cm": [1431, 1434, 2995, 3087, 3132], "bonded_neighbours_Å": {"C113": "H116 1.09, H115 1.09, H114 1.10, Ga112 1.95", "H114": "C113 1.10", "H121": "none"}, "bader_charges_e": {"C113": -0.4, "H114": 0.0, "H121": 0.0}, "moments_muB": {"cell": 1.0, "H121": 0.95}, "gap_eV": {"r²SCAN+rVV10": 4.46, "HSE06-D3(BJ)": 5.79}, "dipole_e_Å": 0.02}, {"state": "the saddle", "is": "a saddle", "energy_eV": 0.2, "lengths_Å": {"H121–H114": 0.92, "C113–H114": 1.37}, "angles_deg": {"C113–H114–H121": 173}, "imaginary_wavenumber_per_cm": 1091, "stiff_vibrations_per_cm": [1358, 1717, 3079, 3168], "bonded_neighbours_Å": {"C113": "H116 1.09, H115 1.09, H114 1.37, Ga112 1.94", "H114": "H121 0.92, C113 1.37", "H121": "H114 0.92"}, "bader_charges_e": {"C113": -0.44, "H114": 0.08, "H121": -0.08}, "moments_muB": {"cell": 1.0, "H121": 0.46, "C113": 0.39}, "gap_eV": {"r²SCAN+rVV10": 2.48, "HSE06-D3(BJ)": 3.2}, "dipole_e_Å": -0.06}, {"state": "intermediate 1", "is": "a minimum", "energy_eV": -0.23, "lengths_Å": {"H121–H114": 0.75, "C113–H114": 3.83}, "stiff_vibrations_per_cm": [1363, 3099, 3198, 4346], "bonded_neighbours_Å": {"C113": "H115 1.09, H116 1.09, Ga112 1.92", "H114": "H121 0.75", "H121": "H114 0.75"}, "bader_charges_e": {"C113": -0.5, "H114": 0.02, "H121": -0.02}, "moments_muB": {"cell": 1.0, "C113": 0.77}, "gap_eV": {"r²SCAN+rVV10": 3.11, "HSE06-D3(BJ)": 3.85}, "dipole_e_Å": 0.02}, {"state": "the path's end", "is": "a minimum", "energy_eV": -0.23, "lengths_Å": {"H121–H114": 0.75, "C113–H114": 4.28}, "stiff_vibrations_per_cm": [1364, 3099, 3199, 4325], "bonded_neighbours_Å": {"C113": "H115 1.09, H116 1.09, Ga112 1.92", "H114": "H121 0.75", "H121": "H114 0.75"}, "bader_charges_e": {"C113": -0.39, "H114": 0.0, "H121": 0.0}, "moments_muB": {"cell": 1.0, "C113": 0.77}, "gap_eV": {"r²SCAN+rVV10": 3.12, "HSE06-D3(BJ)": 3.86}, "dipole_e_Å": 0.02}, {"state": "the surface after the step", "is": "a minimum", "stiff_vibrations_per_cm": [1364, 3100, 3200], "bonded_neighbours_Å": {"C113": "H115 1.09, H116 1.09, Ga112 1.92"}, "bader_charges_e": {"C113": -0.48}, "moments_muB": {"cell": 1.0, "C113": 0.77}, "gap_eV": {"r²SCAN+rVV10": 3.12, "HSE06-D3(BJ)": 3.86}, "band_edges_from_the_vacuum_eV": {"r²SCAN+rVV10": {"highest_filled": -5.99, "lowest_empty": -2.87}, "HSE06-D3(BJ)": {"highest_filled": -6.48, "lowest_empty": -2.62}}, "dipole_e_Å": 0.03}, {"state": "the leaving gas", "is": "a molecule of H₂", "lengths_Å": {"H121–H114": 0.74}, "stiff_vibrations_per_cm": [4380], "bonded_neighbours_Å": {"H114": "H121 0.74", "H121": "H114 0.74"}, "bader_charges_e": {"H114": 0.03, "H121": -0.03}, "homo_lumo_gap_eV": {"r²SCAN+rVV10": 10.87, "HSE06-D3(BJ)": 11.46}}]}, "structures": {"about": "Positions in Å of the reacting groups and the atoms that hold them, with the vacuum along +z. The slab is periodic in its plane, so two bonded atoms may be printed a cell apart. The minima and saddles are r²SCAN+rVV10's.", "the path's start": "Ga112 2.71 11.36 15.19; C113 2.82 9.52 15.83; H114 1.97 9.33 16.49; H115 3.73 9.35 16.41; H116 2.79 8.81 15.01; H121 0.40 8.88 17.74", "the saddle": "Ga112 2.70 11.35 15.19; C113 2.80 9.51 15.79; H114 1.66 9.37 16.54; H115 3.55 9.23 16.52; H116 2.64 8.72 15.05; H121 0.93 9.17 17.06", "the path's end": "Ga112 2.69 11.30 15.19; C113 2.84 9.46 15.73; H114 -0.74 11.74 15.10; H115 3.47 9.13 16.54; H116 2.26 8.67 15.26; H121 -1.39 11.84 15.45"}, "run_times": ["search for the lowest product with the learned potential PET-MAD and D3(BJ), 2 runs (121 to 125 atoms): 286 to 633 s each on 16 vCPUs (AMD EPYC).", "first guesses at the step's saddles with the learned potential PET-MAD and D3(BJ) (125 atoms): 324 s on 16 vCPUs (Intel Xeon).", "relaxations with a learned potential, and not DFT (120 atoms): 46 s on one shared H100.", "checks of the proposed structures with the learned potential PET-MAD and D3(BJ) (125 atoms): 81 s on 8 vCPUs (AMD EPYC).", "r²SCAN+rVV10 relaxation in VASP, with the learned potential PET-MAD choosing the steps, 11 runs (112 to 120 atoms): 387 to 1,722 s each on 32 vCPUs (AMD EPYC, Intel Xeon).", "r²SCAN+rVV10 single point in VASP, after a rough start in RPBE, 15 runs (112 to 121 atoms): 318 to 727 s each on 32 vCPUs (AMD EPYC, Intel Xeon).", "r²SCAN+rVV10 relaxation of a molecule in VASP, with the learned potential PET-MAD choosing the steps, 3 runs (1 to 13 atoms): 72 to 440 s each on 8 vCPUs (AMD EPYC).", "r²SCAN+rVV10 single point of a molecule in VASP, after a rough start in RPBE, 3 runs (1 to 13 atoms): 111 to 241 s each on 8 vCPUs (AMD EPYC, Intel Xeon).", "r²SCAN+rVV10 search for saddles and their ends in VASP, with the learned potential PET-MAD choosing the steps (121 atoms): 23,737 s on 32 vCPUs (AMD EPYC).", "rev-vdW-DF2 single point of a molecule in VASP, after a rough start in RPBE, 2 runs (1 to 2 atoms): 29 to 63 s each on 8 vCPUs (Intel Xeon).", "RPBE single point of a molecule in VASP, after a rough start in RPBE, 2 runs (1 to 2 atoms): 16 to 33 s each on 8 vCPUs (Intel Xeon).", "HSE06-D3(BJ) single point of a molecule in VASP, after a rough start in RPBE, 2 runs (1 to 2 atoms): 19 to 40 s each on 8 vCPUs (Intel Xeon).", "rev-vdW-DF2 single point in VASP, after a rough start in RPBE, 6 runs (119 to 121 atoms): 244 to 1,577 s each on 16 vCPUs (AMD EPYC, Intel Xeon).", "RPBE single point in VASP, after a rough start in RPBE, 6 runs (119 to 121 atoms): 302 to 633 s each on 16 vCPUs (AMD EPYC, Intel Xeon).", "HSE06-D3(BJ) single point in VASP, after a rough start in RPBE, 6 runs (119 to 121 atoms): 396 to 1,120 s each on 32 vCPUs (AMD EPYC, Intel Xeon).", "r²SCAN+rVV10 force constants by finite differences in VASP, 6 runs (119 to 121 atoms): 2,947 to 14,304 s each on 32 vCPUs (AMD EPYC, Intel Xeon).", "r²SCAN+rVV10 force constants by finite differences in VASP, 2 runs (1 to 2 atoms): 214 to 332 s each on 8 vCPUs (AMD EPYC, Intel Xeon)."]}